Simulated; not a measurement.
{"formula": "PtTeSe4", "space_group": "C2/m", "property": "point defect", "of": {"defect": "As on Se's site", "site": ["Se", "4i", 0.3791, 0, 0.0923]}, "method": {"name": "HSE06 supercell at one k-point, with the atoms held where r²SCAN+rVV10 left them after a search in PBEsol, and corrected for its size", "program": "VASP 6.6.1, with our DFT code for the band gap and the permittivities, and pydefect 0.10.1 for the correction"}, "notes": ["Charges from +1 to −1 were calculated, in a supercell of 48 atoms whose images lie 10.1 Å apart. There, at one mean-value k-point, away from Γ, VASP relaxed ten defect structures with PBEsol, and then, with r²SCAN+rVV10, the best at each charge that the defect held. A relaxation stops, often at its first step in the second functional, once it is predicted to gain under 4 meV more in the first or 8 meV in the second, and that gain is counted. One that runs out of steps may have up to 50 meV left. The size correction (after Kumagai and Oba) uses a static permittivity of 13 to 63 by axis, from our DFT code's perturbation theory with r²SCAN. That functional gives this crystal a direct gap of only 0.40 eV, so the permittivity is a rough one, from a coarse k-mesh that avoids the points of high symmetry. Of two sites it is on the one that is lowest at a charge of −1, by 0.22 eV in PBEsol. Its other charges were started only there, and on another site its levels may differ.", "This method can miss carriers that trap themselves on low-spin Co in its oxides, so it may miss one on Pt here, and a shallow level may in truth be deep.", "Only the nearest neighbours are listed, so longer bonds may be left out.", "A shallow level's depth isn't the hybrid's own, since the model takes its mass and permittivity from the study in r²SCAN.", "The remaining notes are on the crystal's structure and ground state.", "Without spin–orbit coupling, a narrow gap in r²SCAN+rVV10 of a compound of Sb, Te, Hg or Tl can be too wide as well as too narrow."], "caution": "Some of these results are doubtful; see the notes after them.", "structure": {"cell": {"a": 12.075, "b": 3.797, "c": 6.588, "beta": 101.02}, "sites": [["Pt", "2a", 0, 0, 0], ["Te", "2d", 0, 0.5, 0.5], ["Se", "4i", 0.1329, 0, 0.3474], ["Se", "4i", 0.3791, 0, 0.0923]], "relaxed_in": "r²SCAN+rVV10", "starting_structure": "a calculated one from the Open Quantum Materials Database"}, "values": {"host_band_gap_eV": 0.43, "stable_charges": [0, -1], "transition_levels": [{"charges": "0/-1", "above_valence_band_eV": 0.0, "below_conduction_band_eV": 0.43, "kind": "shallow acceptor"}]}, "ground_state": {"method": "r²SCAN+rVV10", "program": "our DFT code", "energy_above_hull_meV_per_atom": 63, "magnetic_order": "none"}, "notes_on_the_results": {"notes": ["VASP then ran HSE06 on three of the defect's structures and on the perfect cell, with the atoms held. Those are the states that were stable in r²SCAN or might become so, and the hybrid hasn't tested any other charge. The valence-band top is the perfect cell's highest level, moved by r²SCAN's step from its k-point to the true top, and the gap of 0.4 eV is HSE06's by our DFT code. These values leave out spin–orbit coupling, which widens the ground state's gap by 0.02 eV.", "As the Fermi level rises through the gap, the defect's charge goes from 0 to −1. (0/−1) is shallow: no deeper state of its hole was found, and a hydrogen-like model with a calculated band mass of 0.43 free-electron masses binds it by under 0.01 eV. No positive state was found to be stable in the gap (though the crossing (+1/−1) lies only 0.06 eV inside the valence band).", "Counting from the valence-band top, the study from r²SCAN+rVV10's energies, in the same gap, has (0/−1) shallow, under 0.01 eV from the valence-band top by a hydrogen-like model.", "At a charge of −1, it has 2 Pt at 2.50 Å and 1 Te at 2.72 Å, where Se had 2 Pt at 2.54 Å and 1 Te at 2.80 Å.", "In HSE06 some of the charge is in a band at a charge of 0, so that state is left out.", "These further numbers aren't settled. A state at a charge of 0 isn't counted, since some of the charge is in a band. If it is counted, then by HSE06's own states, at +1, 0 and −1, (0/−1) lies 0.07 eV inside the valence band. The energy of so spread a hole depends on the cell. At its one k-point, the perfect crystal's highest filled level lies 0.32 eV below the valence-band top, and the hole gains up to 0.11 eV by exchange with itself.", "The remaining notes are on the crystal's structure and ground state.", "The crystal's relaxation began in space group P-1 with 6 atoms in the primitive cell, and ended within 0.03 Å of the higher symmetry of space group C2/m."], "on_the_method": {"known_error": "Only two deep acceptors' levels were checked, which were 0.06 and 0.13 eV deeper than measured."}}, "run_times": {"this_property": ["Our DFT code, r²SCAN single point, 2 runs (6 atoms): 6 s (72 k-points) and 15 s (288 k-points) on 4 vCPUs (AMD EPYC).", "Our DFT code, r²SCAN single point with band energies (6 atoms, 160 k-points, bands at 390 k-points): 10 s on 16 vCPUs (AMD EPYC).", "Our DFT code, r²SCAN single point with band energies, 2 runs (6 atoms, 160 k-points): 14 s (bands at 91 k-points) and 14 s (bands at 90 k-points) on 4 vCPUs (AMD EPYC).", "Our DFT code, HSE06 single point with band energies, 3 runs (6 atoms, 112 k-points): from 3.0 min (bands at 9 k-points) to 4.0 min (bands at 14 k-points) on 16 vCPUs (AMD EPYC), summing to 10 min.", "Our DFT code, HSE06 single point (6 atoms, 112 k-points): 87 s on 16 vCPUs (AMD EPYC).", "Our DFT code, r²SCAN single point with band energies (6 atoms, 128 k-points, bands at 4 k-points): 10 s on 4 vCPUs (AMD EPYC).", "Our DFT code, r²SCAN DFPT permittivity and Born charges with their ground state (6 atoms, 72 k-points): 91 s on 16 vCPUs (AMD EPYC).", "Our DFT code, r²SCAN DFPT Γ-point phonons with their ground state (6 atoms, 72 k-points): 4.5 min on 16 vCPUs (AMD EPYC).", "pydefect, finite-size charge corrections, 11 runs: 2 to 3 s each on 4 vCPUs, summing to 27 s.", "Its runs, timed or not, include those on the perfect crystal, and the semilocal search for the defect's structures."]}}